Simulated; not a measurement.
{"layers_of": "CHC", "formula": "C2H", "series": "Only the coverage changes.", "face": "θ-CuAl₂(101)", "about": "Part of a network of reactions for the thermal atomic layer deposition of CuAl2 on itself. The slab was cut from the crystal at rev-vdW-DF2's lattice (a = 6.044, c = 4.870 Å), and is 6.3 Å thick, with its lowest 42% of atoms held and Al and Cu outermost. In rev-vdW-DF2 its surface energy is 20% above that of the lowest face that was tried, (001), at chemical potentials midway between those of the film's equilibria with its two neighbouring solids. In rev-vdW-DF2's tests of this slab with Cl, CO and an adatom, a finer k-mesh than the energies' moved an energy of adsorption by up to 0.03 eV (2.5%), a wider cell (where the site was the same) by 0.01 eV (1.1%), and more held layers by 0.11 eV (10.4%), where the percentages are of those energies' mean size. By rev-vdW-DF2's static energies this ending would take up more Al even at the film's Al-poor limit, so a lone fragment here binds to a face that would probably be partly covered. The film is taken to be this form of the crystal, though it may grow in another, or be amorphous.", "method": "Plane-wave PAW DFT in our DFT code. rev-vdW-DF2 made the structures and vibrations, from starts that learned potentials proposed, and r²SCAN+rVV10, optB88-vdW and RPBE are single points on those structures. optB88-vdW is close kin to rev-vdW-DF2, so their agreement shows little. RPBE has no dispersion, so it binds large fragments too weakly, to the slab and to each other. A star marks what is adsorbed. Energies are electronic, with no zero-point energy unless they say so. PET-MAD ran with D3 dispersion. The slab is Al48Cu24, with its lowest 30 atoms held, in a cell of 1.41 nm² by 25 Å, with a dipole correction. Its k-mesh is 2×2 shifted for structures and 3×3 shifted for energies, which are extrapolated from a Gaussian smearing of 0.2 eV. Each energy had a search for lower electronic states. rev-vdW-DF2's also tested for a magnet, and the other methods have spin only where it found one. Each layer is the lowest that was found with every copy whole and touching the slab, and with no atom of the slab over about 1.8 Å from its site. It has to repeat with the cell, so an order that doesn't fit is missed. Copies may not come within bonding distance, of about 1.25 single bonds, except by metal, Si or B atoms, or as bare P. Nothing here tests a layer against breaking up, or against a compound of the film.", "known_errors": ["Against 9 binding energies of H, O and small molecules on Ru, Rh and Ir, derived from measurements, the mean absolute error was 0.33 eV (29% of the mean size) in rev-vdW-DF2, 0.49 (43%) in r²SCAN+rVV10, 0.33 (29%) in optB88-vdW and 0.29 (25%) in RPBE. In rev-vdW-DF2, all of them were too strong. RPBE's error is mostly that of NH₃ and two alkanes, which it binds too weakly or not at all. In rev-vdW-DF2, 7 differences between them of over 0.2 eV (0.61 on average) were 25% off, and 100% had the right sign. So rev-vdW-DF2 missed our pass mark (0.2 eV and 25%, with differences under 50% off and 85% right in sign). Trends between faces are barely tested. No measured case had a halogen, a precursor or a large ligand, or was on Mo or a compound.", "Against the 7 densest layers seen in vacuum on Ru and Rh, the mean absolute error was 0.10 of a layer (17% of the mean size) in rev-vdW-DF2, 0.14 (23%) in r²SCAN+rVV10, 0.10 (17%) in optB88-vdW and 0.08 (14%) in RPBE. Ours end where one more molecule binds by under 30 kT, partly at assumed temperatures, and Cl's and Br's were 56% and 31% too dense in rev-vdW-DF2, though slow sticking may limit the measured ones. Against 2 measured falls of binding with coverage on Ru, the mean absolute error was 0.18 eV (41% of the mean size) in rev-vdW-DF2, 0.15 (34%) in r²SCAN+rVV10, 0.18 (40%) in optB88-vdW and 0.07 (16%) in RPBE. So rev-vdW-DF2 met our pass mark (20% in the layers, and 0.2 eV and 50% in the falls). No measured case was of a large ligand, or on Mo or a compound.", "For 42 random fragments and faces, a search twice as long from another seed differed by 0.010 eV a copy on average over 216 counts (4% of their mean change with coverage), and 0.24 at worst, where no atom of the slab had moved by over 0.8 Å. Where one had, it was 0.037 eV a copy on average over 69 counts (11% of their mean change with coverage), and 0.23 at worst.", "In 54 random cases with no spin in the narrower cells, VASP's r²SCAN+rVV10 gave the changes in a copy's mean energy with coverage within 0.011 eV of this program's on average (2.4% of their mean size), and 0.05 eV at worst."], "search": "At each count the learned potential PET-MAD began 64 to 96 relaxations, of ordered and random arrangements and of changes to the lowest. Another learned potential also ranked the lowest, with short anneals. DFT relaxed up to 4 of each count, and a lower one may exist.", "reaction": "2 CH4(g) → CHC* + 3.5 H2(g)", "how_to_read": "A further copy's energy is the mean for those added since the row before. Structures have z from the clean slab's highest atom. Distances between copies leave out H. Only the last listed copy vibrates, with everything else still, and it needn't be a typical one.", "clean_face_in_rev-vdW-DF2": {"sides_Å": [[12.09, 0.0], [-3.02, 11.64]], "repeats_of_its_smallest_cell": 6, "work_function_eV": 4.6, "highest_atoms_Å": "Cu -0.02 5.92 -2.20; Cu 6.03 5.92 -2.20; Cu 3.01 2.04 -2.20; Cu 9.05 2.04 -2.20; Cu 9.05 9.81 -2.20; Cu 3.01 9.81 -2.20; Al 10.03 4.37 -1.84; Al 3.99 4.37 -1.84; Al 0.96 0.49 -1.84; Al 7.01 0.49 -1.84; Al 7.01 8.26 -1.84; Al 0.96 8.26 -1.84; Al 2.02 5.88 -0.70; Al 8.06 5.88 -0.70; Al 5.04 2.00 -0.70; Al 11.09 1.99 -0.70; Al -1.00 9.76 -0.70; Al 5.04 9.76 -0.70; Cu 0.02 4.31 -0.32; Cu 6.06 4.31 -0.31; Cu 3.04 0.43 -0.31; Cu 9.08 0.42 -0.32; Cu 9.08 8.19 -0.32; Cu 3.04 8.19 -0.32; Al 4.68 6.40 0.00; Al -1.36 6.40 0.00; Al 7.71 2.52 0.00; Al 1.66 2.52 0.00; Al 1.66 10.29 0.00; Al 7.71 10.28 0.00"}, "layers": [{"copies": 1, "per_nm²": 0.7, "each_further_copy_eV": {"rev-vdW-DF2": 3.43, "r²SCAN+rVV10": 3.63, "optB88-vdW": 3.37, "RPBE": 4.15, "range": "0.78 eV, 21% of their mean size (0.26 eV without RPBE)", "signs": "agree"}, "in_rev-vdW-DF2": {"copies_by_their_bonds": {"C to 2 Al and 1 Cu; C to 3 Al": 1}, "bonds_to_the_slab_Å": {"C–Al": "2.01 to 2.28", "C–Cu": "2.33"}, "mean_bader_charge_e": -2.49, "work_function_eV": 4.46, "largest_move_of_a_slab_atom_Å": 0.37, "the_last_copy's_wavenumbers_cm-1": "245 330 404 472 491 720 1059 1123 2964", "structure_Å": "C 3.29 12.60 -0.01; C 2.19 12.03 0.68; H 2.07 12.20 1.76"}}, {"copies": 4, "per_nm²": 2.8, "each_further_copy_eV": {"rev-vdW-DF2": 3.19, "r²SCAN+rVV10": 3.56, "optB88-vdW": 3.11, "RPBE": 3.84, "range": "0.73 eV, 21% of their mean size (0.45 eV without RPBE)", "signs": "agree"}, "mean_of_all_copies_eV": {"rev-vdW-DF2": 3.25, "r²SCAN+rVV10": 3.58, "optB88-vdW": 3.18, "RPBE": 3.92}, "in_rev-vdW-DF2": {"copies_by_their_bonds": {"C to 1 Al and 1 Cu; C to 3 Al": 2, "C to 1 Al and 1 Cu; C to 3 Al and 1 Cu": 1, "C to 2 Al and 1 Cu; C to 4 Al": 1}, "bonds_to_the_slab_Å": {"C–Al": "2.00 to 2.22", "C–Cu": "2.02 to 2.36"}, "to_the_nearest_other_copy_Å": "3.85 to 3.96", "mean_bader_charge_e": -2.6, "work_function_eV": 4.18, "largest_move_of_a_slab_atom_Å": 0.8, "the_last_copy_is_bonded": "C to 1 Al and 1 Cu; C to 3 Al", "the_last_copy's_wavenumbers_cm-1": "252 276 339 441 526 699 1088 1117 2960", "structure_Å": "C 6.51 0.68 0.15; C 7.50 1.35 0.93; H 7.58 1.10 1.99; C 0.59 8.39 0.12; C 1.47 9.15 0.95; H 1.52 8.91 2.02; C 6.34 8.32 -0.10; C 7.55 8.02 0.71; H 7.43 7.95 1.80; C 9.48 4.61 0.17; C 10.49 5.27 0.93; H 10.59 5.02 2.00"}}, {"copies": 6, "per_nm²": 4.3, "each_further_copy_eV": {"rev-vdW-DF2": 3.2, "r²SCAN+rVV10": 3.49, "optB88-vdW": 3.16, "RPBE": 3.82, "range": "0.66 eV, 19% of their mean size (0.33 eV without RPBE)", "signs": "agree"}, "mean_of_all_copies_eV": {"rev-vdW-DF2": 3.23, "r²SCAN+rVV10": 3.55, "optB88-vdW": 3.17, "RPBE": 3.88}, "in_rev-vdW-DF2": {"copies_by_their_bonds": {"C to 1 Al and 1 Cu; C to 3 Al": 6}, "bonds_to_the_slab_Å": {"C–Al": "2.00 to 2.20", "C–Cu": "2.12 to 2.17"}, "to_the_nearest_other_copy_Å": "3.86 to 3.91", "mean_bader_charge_e": -2.47, "work_function_eV": 4.02, "largest_move_of_a_slab_atom_Å": 0.73, "the_last_copy's_wavenumbers_cm-1": "207 287 308 432 529 686 1075 1120 2978", "structure_Å": "C 3.29 4.56 0.14; C 4.37 5.13 0.88; H 4.50 4.84 1.94; C 0.27 0.68 0.14; C 1.35 1.25 0.88; H 1.47 0.96 1.94; C 6.31 8.44 0.14; C 7.39 9.01 0.88; H 7.52 8.72 1.94; C 6.60 0.59 0.16; C 7.51 1.34 0.96; H 7.59 1.10 2.03; C 0.55 8.36 0.16; C 1.47 9.10 0.96; H 1.55 8.86 2.03; C 9.62 4.47 0.16; C 10.54 5.22 0.96; H 10.61 4.98 2.03"}}, {"copies": 8, "per_nm²": 5.7, "mean_of_all_copies_eV": {"rev-vdW-DF2": 3.28, "r²SCAN+rVV10": 3.56, "optB88-vdW": 3.19, "RPBE": 3.97}, "in_rev-vdW-DF2": {"copies_by_their_bonds": {"C to 2 Al and 1 Cu; C to 3 Al": 2, "C to 1 Al and 1 Cu; C to 3 Al": 2, "C to 1 Al and 1 Cu; C to 2 Al and 1 Cu": 2, "C to 2 Al and 1 Cu; C to 3 Al and 1 Cu": 1, "C to 2 Al and 1 Cu; C to 4 Al and 1 Cu": 1}, "bonds_to_the_slab_Å": {"C–Al": "1.98 to 2.28", "C–Cu": "2.05 to 2.33"}, "to_the_nearest_other_copy_Å": "3.25 to 3.40", "mean_bader_charge_e": -2.55, "work_function_eV": 4.05, "largest_move_of_a_slab_atom_Å": 1.18, "the_last_copy_is_bonded": "C to 2 Al and 1 Cu; C to 4 Al and 1 Cu", "the_last_copy's_wavenumbers_cm-1": "323 351 356 433 527 719 911 1066 2972", "structure_Å": "C 6.23 1.01 0.06; C 6.60 2.26 0.73; H 6.30 2.35 1.79; C 9.36 4.79 0.00; C 9.55 6.11 0.65; H 9.20 6.18 1.70; C 6.39 8.40 0.16; C 7.51 8.79 0.95; H 7.61 8.31 1.94; C 0.84 5.48 1.11; C 0.82 4.12 1.46; H -0.03 3.74 2.06; C 9.93 1.64 0.94; C 9.98 0.33 1.37; H 9.29 -0.07 2.13; C 0.29 8.56 0.10; C 1.38 9.18 0.87; H 1.43 8.95 1.94; C 0.93 1.09 0.05; C 1.10 -0.17 0.82; H 1.38 -0.04 1.88; C 3.76 4.14 0.06; C 4.39 5.15 0.96; H 4.48 4.91 2.03"}}, {"copies": 10, "per_nm²": 7.1, "mean_of_all_copies_eV": {"rev-vdW-DF2": 3.47, "r²SCAN+rVV10": 3.76, "optB88-vdW": 3.38, "RPBE": 4.15}, "in_rev-vdW-DF2": {"copies_by_their_bonds": {"C to 1 Al and 1 Cu; C to 3 Al": 2, "C to 1 Al and 1 Cu": 1, "C to 1 Al and 1 Cu; C to 2 Al": 1, "C to 1 Al and 1 Cu; C to 1 Cu": 1, "C to 1 Al; C to 3 Al": 1, "C to 2 Al and 1 Cu; C to 4 Al": 1, "C to 1 Cu; C to 2 Al and 1 Cu": 1, "C to 2 Al and 1 Cu; C to 3 Al and 1 Cu": 1, "C to 1 Al and 1 Cu; C to 2 Al and 1 Cu": 1}, "bonds_to_the_slab_Å": {"C–Al": "1.94 to 2.32", "C–Cu": "2.04 to 2.28"}, "to_the_nearest_other_copy_Å": "2.94 to 3.31", "mean_bader_charge_e": -2.03, "work_function_eV": 3.83, "largest_move_of_a_slab_atom_Å": 1.42, "the_last_copy_is_bonded": "C to 1 Al and 1 Cu; C to 2 Al and 1 Cu", "the_last_copy's_wavenumbers_cm-1": "251 344 412 488 509 750 1074 1340 2902", "structure_Å": "C 6.15 5.46 1.53; C 6.61 5.04 2.59; H 7.02 4.65 3.50; C 6.03 1.05 -0.09; C 6.10 2.31 0.54; H 6.05 2.37 1.64; C 6.12 8.43 0.08; C 7.22 8.91 0.86; H 7.38 8.46 1.85; C 0.29 8.62 0.17; C 1.41 9.17 0.88; H 1.57 8.83 1.92; C 8.93 1.83 1.46; C 9.12 0.65 1.83; H 9.23 -0.16 2.54; C 0.51 1.38 0.09; C 0.21 0.29 0.88; H 0.71 0.20 1.87; C 3.12 4.64 -0.05; C 3.34 6.04 0.61; H 3.15 6.07 1.70; C 3.10 1.81 1.41; C 3.16 0.56 1.71; H 3.14 -0.21 2.46; C 9.42 4.96 -0.06; C 9.32 6.31 0.60; H 8.85 6.30 1.60; C 0.29 5.59 1.22; C 0.34 4.31 1.71; H -0.29 3.99 2.55"}}, {"copies": 12, "per_nm²": 8.5, "mean_of_all_copies_eV": {"rev-vdW-DF2": 3.55, "r²SCAN+rVV10": 3.83, "optB88-vdW": 3.43, "RPBE": 4.19}, "in_rev-vdW-DF2": {"copies_by_their_bonds": {"C to 2 Al and 1 Cu; C to 3 Al": 2, "C to 1 Al; C to 2 Al": 1, "C to 1 Al and 1 Cu": 1, "C to 1 Al; C to 3 Al": 1, "C to 1 Al and 1 Cu; C to 1 Cu": 1, "C to 2 Al; C to 3 Al and 1 Cu": 1, "C to 2 Al and 1 Cu; C to 4 Al": 1, "C to 2 Al": 1, "C to 1 Al; C to 1 Al and 1 Cu": 1, "C to 2 Al and 1 Cu; C to 3 Al and 1 Cu": 1, "C to 1 Al and 1 Cu; C to 2 Al and 1 Cu": 1}, "bonds_to_the_slab_Å": {"C–Al": "1.96 to 2.43", "C–Cu": "1.94 to 2.24"}, "to_the_nearest_other_copy_Å": "2.95 to 3.19", "mean_bader_charge_e": -1.85, "work_function_eV": 3.54, "largest_move_of_a_slab_atom_Å": 1.74, "the_last_copy_is_bonded": "C to 1 Al and 1 Cu; C to 2 Al and 1 Cu", "the_last_copy's_wavenumbers_cm-1": "267 345 398 435 514 745 1047 1334 2889", "structure_Å": "C 10.48 8.81 2.53; C 10.67 7.83 3.25; H 10.82 7.06 3.99; C 6.18 5.48 1.52; C 6.68 5.16 2.60; H 7.11 4.86 3.53; C 5.99 1.16 -0.11; C 6.24 2.39 0.55; H 6.16 2.44 1.65; C 6.12 8.39 0.04; C 7.14 8.92 0.86; H 7.32 8.45 1.85; C 0.05 8.87 0.09; C 0.39 10.20 0.65; H 0.44 10.25 1.77; C 8.99 1.82 1.44; C 9.21 0.64 1.81; H 9.35 -0.17 2.51; C 0.78 1.07 -0.04; C 0.33 0.05 0.97; H 0.14 0.44 1.99; C 3.11 4.57 -0.11; C 3.35 5.88 0.61; H 3.17 5.90 1.70; C 3.30 2.04 1.66; C 2.78 1.70 2.72; H 2.30 1.40 3.63; C 3.29 9.27 1.23; C 3.39 10.29 1.94; H 3.58 11.07 2.66; C 9.51 4.92 -0.10; C 9.49 6.27 0.58; H 8.95 6.26 1.55; C 0.33 5.61 1.17; C 0.39 4.32 1.60; H -0.13 3.98 2.52"}}, {"copies": 14, "per_nm²": 9.9, "mean_of_all_copies_eV": {"rev-vdW-DF2": 3.71, "r²SCAN+rVV10": 4.0, "optB88-vdW": 3.59, "RPBE": 4.34}, "in_rev-vdW-DF2": {"copies_by_their_bonds": {"C to 1 Al and 1 Cu": 4, "C to 1 Al": 2, "C to 2 Al and 1 Cu; C to 3 Al and 1 Cu": 1, "C to 1 Al and 1 Cu; C to 3 Al and 1 Cu": 1, "C to 3 Al; C to 3 Al and 1 Cu": 1, "C to 2 Al and 1 Cu": 1, "C to 2 Al; C to 3 Al": 1, "C to 2 Al and 1 Cu; C to 3 Al": 1, "C to 2 Al and 1 Cu; C to 4 Al": 1, "C to 1 Al; C to 2 Al and 1 Cu": 1}, "bonds_to_the_slab_Å": {"C–Al": "1.94 to 2.42", "C–Cu": "1.91 to 2.36"}, "to_the_nearest_other_copy_Å": "2.82 to 3.25", "mean_bader_charge_e": -1.61, "work_function_eV": 3.39, "largest_move_of_a_slab_atom_Å": 1.08, "the_last_copy_is_bonded": "C to 1 Al; C to 2 Al and 1 Cu", "the_last_copy's_wavenumbers_cm-1": "110 172 224 321 349 656 704 1833 3226", "structure_Å": "C 4.81 6.41 2.45; C 4.84 6.43 3.67; H 4.89 6.45 4.74; C 10.27 6.29 2.96; C 10.02 6.12 4.14; H 9.83 5.99 5.19; C 9.80 4.99 0.04; C 9.96 3.63 0.69; H 10.23 3.68 1.76; C 3.14 9.38 1.44; C 3.71 9.52 2.52; H 4.25 9.61 3.45; C 0.30 0.94 0.02; C 1.02 1.82 0.88; H 0.97 1.66 1.96; C 0.23 11.59 1.53; C 0.68 11.19 2.61; H 1.05 10.84 3.55; C 6.43 6.89 -0.36; C 5.75 8.20 -0.09; H 6.00 8.64 0.90; C 8.32 9.55 1.42; C 8.32 8.50 2.08; H 8.30 7.70 2.79; C 7.19 4.34 1.43; C 7.30 4.18 2.65; H 7.42 4.05 3.71; C 9.19 0.63 1.40; C 9.36 0.76 2.62; H 9.52 0.85 3.67; C 5.87 0.50 -0.02; C 6.49 1.30 0.92; H 6.24 1.21 2.00; C 0.39 8.90 -0.07; C -0.71 8.43 0.70; H -0.84 8.93 1.68; C 3.50 4.81 -0.12; C 4.13 3.64 0.65; H 4.25 3.77 1.74; C 0.61 5.59 1.35; C 1.52 6.08 2.03; H 2.30 6.46 2.68"}}, {"copies": 18, "per_nm²": 12.8, "mean_of_all_copies_eV": {"rev-vdW-DF2": 3.83, "r²SCAN+rVV10": 4.14, "optB88-vdW": 3.69, "RPBE": 4.46}, "in_rev-vdW-DF2": {"copies_by_their_bonds": {"C to 1 Al": 6, "C to 2 Al and 1 Cu; C to 3 Al": 6, "C to 1 Cu; C to 2 Al and 1 Cu": 3, "C to 1 Al; C to 1 Al and 1 Cu": 3}, "bonds_to_the_slab_Å": {"C–Al": "1.96 to 2.46", "C–Cu": "1.96 to 2.19"}, "to_the_nearest_other_copy_Å": "2.73 to 2.97", "mean_bader_charge_e": -1.37, "work_function_eV": 3.81, "largest_move_of_a_slab_atom_Å": 1.6, "the_last_copy_is_bonded": "C to 1 Al; C to 1 Al and 1 Cu", "the_last_copy's_wavenumbers_cm-1": "97 248 264 303 423 638 707 1856 3350", "structure_Å": "C 5.52 0.00 2.99; C 5.94 0.15 4.13; H 6.29 0.28 5.13; C 8.54 3.88 2.99; C 8.96 4.03 4.13; H 9.31 4.17 5.13; C -0.52 7.76 2.99; C -0.11 7.91 4.13; H 0.24 8.04 5.13; C 6.20 8.73 0.07; C 6.44 10.00 0.74; H 6.12 10.01 1.80; C 0.15 0.97 0.07; C 0.40 2.24 0.73; H 0.08 2.25 1.80; C 3.18 4.85 0.07; C 3.42 6.12 0.73; H 3.10 6.13 1.80; C 3.33 9.61 1.06; C 2.64 8.81 1.72; H 2.03 8.33 2.48; C 9.38 1.85 1.06; C 8.68 1.05 1.72; H 8.07 0.57 2.48; C 0.31 5.73 1.06; C -0.39 4.93 1.72; H -1.00 4.45 2.48; C 2.07 4.01 2.94; C 2.09 4.47 4.07; H 2.08 4.90 5.05; C 5.10 7.89 2.94; C 5.12 8.36 4.07; H 5.12 8.78 5.05; C 8.12 11.77 2.94; C 8.14 12.24 4.07; H 8.14 12.66 5.05; C 6.20 1.14 0.03; C 6.37 2.44 0.63; H 5.91 2.55 1.64; C 9.22 5.02 0.04; C 9.39 6.32 0.63; H 8.93 6.43 1.64; C 0.16 8.90 0.04; C 0.33 10.21 0.63; H -0.13 10.31 1.64; C 3.23 1.50 1.27; C 3.45 1.71 2.47; H 3.62 1.90 3.51; C 6.25 5.38 1.27; C 6.47 5.58 2.48; H 6.63 5.77 3.52; C -2.81 9.27 1.27; C -2.59 9.47 2.47; H -2.42 9.66 3.51"}}], "denser_layers": "With 19 copies PET-MAD's relaxations left no such layer: two copies came within bonding distance (31 starts); one of the slab's atoms left its site (1 start). DFT didn't try that count. So the last row is where the search ended, and a real layer may saturate before or after it.", "unevenness": "In rev-vdW-DF2 these counts lie above patches of a thinner and a denser layer: 10 (0.37 eV a cell), 14 (0.54 eV a cell). Either the copies gather into islands, or the denser layer rebuilds the face, or the cell or the search missed a lower arrangement.", "whether_the_methods_agree_on_further_copies": {"margin_eV": 0.05, "on_each_member's_sign": {"agree": 3, "disagree": 0}, "on_each_pair's_order": {"agree": 2, "disagree": 0, "too_close_to_tell": 1}}, "doubts": ["Some of these results are doubtful; see the notes after them."], "notes_on_the_results": {"doubts": ["With 8, 10, 12, 14, 18 in the cell, atoms of the slab move by up to 1.7 Å, which the listed structures don't show. So those energies include a lifting of atoms or a rebuilding of the face, which wasn't searched for itself. They can lie several eV a cell above the lowest, so no further copy's energy is listed between such a row and the next."]}, "run_times": ["a search for a fragment's layers with the learned potential PET-MAD (144 atoms): 4,057 s on 16 vCPUs (Intel Xeon).", "anneals by molecular dynamics, and relaxations with a learned potential, and not DFT, 8 runs (75 to 126 atoms): 93 to 133 s each on one shared H100.", "relaxations with a learned potential, and not DFT, 8 runs (75 to 126 atoms): 1 to 3 s each on one shared H100.", "rev-vdW-DF2 relaxation of a slab in our DFT code, 32 runs (72 to 126 atoms): 53 to 762 s each on 16 vCPUs (AMD EPYC, Intel Xeon).", "rev-vdW-DF2 single point on a slab in our DFT code, with a search for lower electronic states, 10 runs (72 to 126 atoms): 18 to 518 s each on 16 vCPUs (AMD EPYC, Intel Xeon).", "r²SCAN+rVV10 single point on a slab in our DFT code, with a search for lower electronic states, 9 runs (72 to 126 atoms): 123 to 322 s each on 16 vCPUs (AMD EPYC, Intel Xeon).", "optB88-vdW single point on a slab in our DFT code, with a search for lower electronic states, 9 runs (72 to 126 atoms): 32 to 139 s each on 16 vCPUs (AMD EPYC, Intel Xeon).", "RPBE single point on a slab in our DFT code, with a search for lower electronic states, 9 runs (72 to 126 atoms): 27 to 77 s each on 16 vCPUs (AMD EPYC, Intel Xeon).", "rev-vdW-DF2 force constants of an adsorbate by finite differences in our DFT code, 8 runs (75 to 126 atoms): 330 to 1,710 s each on 16 vCPUs (AMD EPYC, Intel Xeon)."]}